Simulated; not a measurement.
{"formula": "La4PtPSe2", "space_group": "P2/m", "property": "relaxed structure and formation energy", "method": {"name": "r²SCAN+rVV10", "program": "dft"}, "notes": ["A learned potential took the relaxation's first steps, and DFT finished it. No distortion of lower symmetry was looked for, except any that an order of spins or orbitals brings, so the crystal may be unstable against one.", "The values with spin–orbit coupling rest on a further run, with no atom moved. All the others leave it out.", "The hull is built from a list of measured and predicted phases of these elements, in the same method. Most of those were relaxed by a learned potential and then loosely by DFT, which in a few left the potential's cell as it was.", "In our tests the cohesive energies of 22 transition metals missed by 0.4 eV per atom on average, and a compound carries its elements' errors in proportion.", "The states at the Fermi level are averaged over about 0.1 eV.", "A label such as La1 counts that element's sites, in the structure's order.", "Our list of phases has no other structure of this formula, so none was compared."], "values": {"formation_energy_eV_per_atom": -1.876, "energy_above_hull_meV_per_atom": 73, "cohesive_energy_eV_per_atom": 5.88, "band_gap_eV": 0.0, "states_at_fermi_level_per_eV_per_atom": 0.72, "unenhanced_sommerfeld_coefficient_mJ_per_K2_per_mol_of_atoms": 1.7, "density_g_per_cm3": 6.96, "volume_Å3_per_atom": 28.03, "magnetic_order": "none", "formation_energy_with_spin_orbit_eV_per_atom": -1.87, "band_gap_with_spin_orbit_eV": 0.0, "states_at_fermi_level_with_spin_orbit_per_eV_per_atom": 0.64, "dimensions_of_bonding": 3, "is_polar": false, "nearest_neighbours_Å": {"La–Pt": 2.93, "La–P": 2.96, "La–Se": 3.06}, "neighbours": {"La1": "2 P at 2.96 Å, 3 Se (1 at 3.06 and 2 at 3.08 Å) and 1 Pt at 3.08 Å", "La2": "2 Pt at 2.93 Å, 1 P at 3.01 Å and 3 Se (2 at 3.11 and 1 at 3.13 Å)", "Pt": "6 La (4 at 2.93 and 2 at 3.08 Å) [octahedron]", "P": "6 La (4 at 2.96 and 2 at 3.01 Å)", "Se1": "6 La (4 at 3.08 and 2 at 3.13 Å)", "Se2": "6 La (2 at 3.06 and 4 at 3.11 Å)"}, "lowest_mixture_of_other_formulas": [{"formula": "La3PSe2", "space_group": "C2/m", "share_of_atoms": 0.75, "formation_energy_eV_per_atom": -2.187, "structure_is_by_analogy": true}, {"formula": "LaPt", "space_group": "Cmcm", "share_of_atoms": 0.25, "formation_energy_eV_per_atom": -1.237, "structure_is_from": "the Materials Project"}], "energy_above_that_mixture_meV_per_atom": 73}, "structure": {"cell": {"a": 7.495, "b": 4.218, "c": 7.531, "beta": 109.62}, "sites": [["La", "2m", 0.2605, 0, 0.7591], ["La", "2n", 0.2405, 0.5, 0.2308], ["Pt", "1a", 0, 0, 0], ["P", "1e", 0.5, 0.5, 0], ["Se", "1f", 0, 0.5, 0.5], ["Se", "1g", 0.5, 0, 0.5]], "relaxed_in": "r²SCAN+rVV10", "before_relaxation": {"source": "a calculated one from the Alexandria database", "space_group": "P2/m", "cell": {"a": 7.49, "b": 4.247, "c": 7.52, "beta": 108.98}, "sites": [["La", "2m", 0.259, 0, 0.7624], ["La", "2n", 0.2461, 0.5, 0.2354], ["Pt", "1a", 0, 0, 0], ["P", "1e", 0.5, 0.5, 0], ["Se", "1f", 0, 0.5, 0.5], ["Se", "1g", 0.5, 0, 0.5]]}}, "notes_on_the_results": {"notes": ["Through its 2 P and 3 Se, La1 shares edges with 8 La, and corners with 9 La (La–P/Se–La 88 to 180°). Through its 1 P and 3 Se, La2 shares edges with 5 La, and corners with 10 La (La–P/Se–La 85 to 180°). That count leaves out Pt.", "The formation energy is relative to double hcp La, fcc Pt, black P (measured enthalpies usually start from red P or else from white P, which lies higher) and trigonal Se.", "No lower state came from starting with parallel or opposed spins. The first, coarse run had moments, which died in the relaxation."], "on_the_method": {"known_error": "On compounds with a large volume per atom in our tests, it missed measured formation enthalpies by 0.06 eV per atom and volumes by 1.7% on average. Its competing phases and elements may have used any of our builds. Put on one zero, their energies agreed within 0.13 meV per atom in nine of ten, but about one magnetic run in fifty ended in another state."}}, "run_times": {"relaxation_and_ground_state": ["The learned potential PET-MAD, first guess at the structure, which DFT may not use (8 atoms): 11 s on 4 vCPUs (AMD EPYC).", "r²SCAN+rVV10 single point, 3 runs (8 atoms): from 14 s (144 k-points, light settings) to 21 s (48 k-points, spin-polarised) on 4 vCPUs (AMD EPYC), summing to 49 s.", "r²SCAN+rVV10 single point, 9 runs: from 7 s (8 atoms, 144 k-points, spin-polarised, light settings) to 20 s (16 atoms, 80 k-points, spin-polarised, light settings) on 16 vCPUs (AMD EPYC), summing to 1.8 min.", "r²SCAN+rVV10 relaxation, 2 runs (8 atoms): 19 s (384 k-points, 6 steps) and 43 s (168 k-points, spin-polarised, 7 steps) on 16 vCPUs (AMD EPYC).", "r²SCAN+rVV10 single point with band energies (8 atoms, 224 k-points, bands at 311 k-points): 17 s on 16 vCPUs (AMD EPYC).", "r²SCAN+rVV10 single point with density of states (8 atoms, 80 k-points, 640-point k-mesh for the density of states): 10 s on 16 vCPUs (AMD EPYC).", "r²SCAN+rVV10+SOC single point with density of states (8 atoms, 80 k-points, 640-point k-mesh for the density of states): 45 s on 16 vCPUs (AMD EPYC).", "Together these used 69 vCPU-minutes."]}}